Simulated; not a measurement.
{"formula": "C12H10ClIN2", "space_group": "P-1", "property": "refractive index and optical absorption", "method": {"name": "r²SCAN+rVV10 by independent particles, moved to HSE06's gap, without excitons, local fields, phonons or spin–orbit coupling", "program": "dft", "known_error": "In our tests on three crystals of molecules or rare-gas atoms the refractive index was 6 to 9% too high, partly because their relaxed cells are denser than the measured ones."}, "notes": ["Local fields, which are strong in a molecule or a molecular ion, would lower the index most along its bonds, and can halve the birefringence. If p, d or f levels of I form a band edge, spin–orbit coupling mixes them, which can brighten a weak or forbidden transition, though not one that parity forbids, and can shrink the spread between polarisations.", "The onsets rest on HSE06's gap, which is too narrow in such crystals, and leave out excitons, which lower a real edge and so take back much of that error, or reverse it. In our two tests, that gap lay 0.3 and 0.4 eV above the measured edge of absorption.", "Coordinates of k are in the reciprocal axes of the conventional cell.", "The remaining notes are on the crystal's structure and ground state.", "With spin–orbit coupling a gap in r²SCAN+rVV10 is usually too narrow, so it needn't be nearer the real one than the gap without."], "caution": "Some of these results are doubtful; see the notes after them.", "values": {"refractive_index_at_long_wavelengths": 1.94, "electronic_permittivity": 3.74, "refractive_index_at_589_nm": 2.06, "refractive_index_at_589_nm_by_polarisation": {"at 46° from a": 1.82, "at 45° from a": 1.96, "at 30° from c": 2.36}, "birefringence_at_long_wavelengths": 0.463, "birefringence_at_589_nm": 0.539, "abbe_number": null, "onset_of_direct_absorption_at_1_per_μm_eV": 2.59, "onset_above_band_gap_eV": 0.07, "onset_of_direct_absorption_at_10_per_μm_eV": 3.53, "direct_absorption_at_589_nm_per_μm": 0, "efficiency_of_an_ideal_solar_cell_0.5_μm_thick_by_direct_absorption_percent": 10.0}, "structure": {"cell": {"a": 6.307, "b": 7.085, "c": 14.034, "alpha": 76.34, "beta": 80.08, "gamma": 80.05}, "sites": [["C", "2i", 0.0155, 0.2227, 0.028], ["C", "2i", 0.105, 0.3596, 0.1536], ["C", "2i", 0.1303, 0.4437, 0.7016], ["C", "2i", 0.1475, 0.1666, 0.6261], ["C", "2i", 0.162, 0.3046, 0.0638], ["C", "2i", 0.1792, 0.3618, 0.6141], ["C", "2i", 0.1852, 0.806, 0.916], ["C", "2i", 0.1917, 0.0757, 0.5466], ["C", "2i", 0.2354, 0.7523, 0.8257], ["C", "2i", 0.2533, 0.467, 0.52], ["C", "2i", 0.2666, 0.1826, 0.4541], ["C", "2i", 0.298, 0.3779, 0.4396], ["H", "2i", 0.0583, 0.1816, 0.9568], ["H", "2i", 0.0703, 0.3461, 0.7699], ["H", "2i", 0.0847, 0.0876, 0.6987], ["H", "2i", 0.1694, 0.9239, 0.5566], ["H", "2i", 0.2089, 0.428, 0.1853], ["H", "2i", 0.2747, 0.6193, 0.5094], ["H", "2i", 0.32, 0.3263, 0.0215], ["H", "2i", 0.3036, 0.87, 0.9414], ["H", "2i", 0.3546, 0.4596, 0.3665], ["H", "2i", 0.3851, 0.7716, 0.7761], ["N", "2i", 0.0914, 0.6695, 0.7937], ["N", "2i", 0.1524, 0.6217, 0.7004], ["I", "2i", 0.4208, 0.7691, 0.1669], ["Cl", "2i", 0.3181, 0.0667, 0.3549]], "relaxed_in": "r²SCAN+rVV10", "starting_structure": "a measured one from the Crystallography Open Database"}, "ground_state": {"method": "r²SCAN+rVV10", "program": "dft", "energy_above_hull_meV_per_atom": 322, "magnetic_order": "none"}, "notes_on_the_results": {"notes": ["Every transition is moved up by 0.68 eV, which makes the least direct gap 2.54 eV, as in HSE06. The band gap in HSE06 is 2.52 eV, and without phonons nothing is absorbed between the two.", "The transition across r²SCAN+rVV10's least direct gap, at the zone-boundary point k = (0, 0, 0.5), is forbidden or nearly so: its Kane energy 2|p|²/m is under 0.01 eV. The first transition at that point whose mean Kane energy is 1 eV or more lies 1.27 eV higher.", "Some polarisation reaches 1 per μm at 2.56 eV, and at 2.66 eV all of them do, a spread of 0.10 eV. The first polarisation lies at 40° from c and the last at 49° from c, 82° apart.", "Up to 10 eV, the mean ε₂, smoothed by 0.1 eV, has 5 peaks, of which the lowest in energy and the most prominent are 0.91 at 2.8 eV, 3.9 at 4.0 eV, 2.4 at 5.0 eV and 4.5 at 6.2 eV.", "The mean index rises by 0.2095 from 656 to 486 nm, for an Abbe number of 5.1, which doesn't count, since the crystal absorbs at or near those wavelengths.", "Sunlight (AM1.5G) offers 6.0 mA/cm² above the band gap of 2.52 eV, of which a film 500 nm thick on a mirror, with no reflection at its front, absorbs 4.9. With only the radiative loss of a perfect absorber with that gap, a film's efficiency would be 10.0%.", "Spin–orbit coupling, which is left out, narrows the least direct gap by 0.26 eV, and may move the onsets by as much.", "The remaining notes are on the crystal's structure and ground state.", "Its volume ends 6% smaller than in the measured structure from which it began. The calculation leaves out thermal and zero-point expansion.", "In our tests on crystals of molecules, so narrow a gap in r²SCAN+rVV10 was typically 25 to 40% narrower than HSE06's, which may itself be too narrow."]}, "run_times": {"this_property": ["HSE06 single point with band energies (52 atoms, 18 k-points, bands at 8 k-points): 35 s on 32 vCPUs (Intel Xeon).", "r²SCAN+rVV10 single point with independent-particle optics (52 atoms, 32 k-points, 229 bands, k·p interpolation between the k-points): 62 s on 16 vCPUs (Intel Xeon).", "r²SCAN+rVV10 single point with independent-particle optics (52 atoms, 32 k-points, 1 k-point for the optics, 70 empty bands): 42 s on 16 vCPUs (Intel Xeon).", "Together these used 46 vCPU-minutes."]}}